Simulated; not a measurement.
{"formula": "Cu2ZnSiSe4", "space_group": "I-42m", "property": "Seebeck coefficient against doping and temperature", "of": {"carriers": "holes"}, "method": {"name": "Boltzmann equation at a constant relaxation time, on r²SCAN's bands with spin–orbit coupling", "program": "The DFT code and BoltzTraP2 26.3.1", "known_error": "In our tests on 18 doped crystals with gaps under 1 eV in r²SCAN, it missed 76 measured coefficients by 24 μV/K in the median, and nine in ten by under 100."}, "notes": ["BoltzTraP2 interpolated the bands from 134 k-points that symmetry leaves distinct, and misses further points near the edges by about 2 meV.", "Each mass is that of one parabolic band with as many holes and the same conductivity or Seebeck coefficient. Those are of the holes alone, and count the undoped crystal's own among them.", "The values without an axis are for grains of all orientations side by side.", "While one sign of carrier conducts, the coefficient depends on how the relaxation time changes with energy, and not on its length. The second set of values has scattering in proportion to the density of states, which in doped crystals missed measurements by more, nearly always falling short, and sometimes had the wrong sign.", "Doping only moves the Fermi level in the static crystal's bands, which is crude at 10²¹ per cm³. Phonon drag and polarons are left out, and whether the crystal can be so doped or so heated isn't calculated.", "The remaining notes are on the crystal's structure and ground state.", "r²SCAN puts Cu's and Ag's filled d levels too high, so such a compound's gap is typically 0.6 to 1.1 eV too narrow, and can close."], "caution": "Some of these results are doubtful; see the notes after them.", "values": {"net_doping_per_cm3": [1e+18, 1e+19, 1e+20, 1e+21], "seebeck_coefficient_microvolt_per_K": {"300 K": [511, 321, 160, 71], "600 K": [652, 456, 270, 133], "900 K": [274, 530, 345, 178]}, "seebeck_coefficient_with_scattering_by_density_of_states_microvolt_per_K": {"300 K": [372, 193, 84, 7], "600 K": [492, 330, 157, 37], "900 K": [-459, 209, 221, 76]}, "seebeck_coefficient_by_axis_microvolt_per_K": {"a": {"300 K": [510, 322, 163, 73], "600 K": [656, 460, 274, 138], "900 K": [277, 536, 351, 183]}, "c": {"300 K": [512, 320, 154, 65], "600 K": [643, 447, 260, 121], "900 K": [267, 517, 331, 164]}}, "conductivity_over_relaxation_time_1e18_per_ohm_m_s": {"300 K": [0.036, 0.35, 3.4, 28], "600 K": [0.031, 0.31, 3.0, 26], "900 K": [0.045, 0.27, 2.6, 23]}, "conductivity_over_relaxation_time_by_axis_1e18_per_ohm_m_s": {"a": {"300 K": [0.036, 0.35, 3.4, 29], "600 K": [0.032, 0.32, 3.1, 27], "900 K": [0.047, 0.28, 2.8, 25]}, "c": {"300 K": [0.036, 0.35, 3.3, 26], "600 K": [0.03, 0.3, 2.9, 23], "900 K": [0.04, 0.24, 2.4, 20]}}, "undoped_seebeck_coefficient_microvolt_per_K": {"600 K": -448, "900 K": -302}, "undoped_seebeck_coefficient_with_scattering_by_density_of_states_microvolt_per_K": {"600 K": -635, "900 K": -410}, "undoped_seebeck_coefficient_by_axis_microvolt_per_K": {"a": {"600 K": -453, "900 K": -302}, "c": {"600 K": -437, "900 K": -300}}, "undoped_conductivity_over_relaxation_time_1e18_per_ohm_m_s": {"600 K": 0.0024, "900 K": 0.059}, "undoped_conductivity_over_relaxation_time_by_axis_1e18_per_ohm_m_s": {"a": {"600 K": 0.0025, "900 K": 0.061}, "c": {"600 K": 0.0022, "900 K": 0.053}}, "undoped_carriers_of_each_sign_per_cm3": {"600 K": 1.2e+16, "900 K": 3.3e+17}, "fermi_level_below_the_valence_band_top_eV": {"300 K": [-0.07, -0.01, 0.07, 0.23], "600 K": [-0.23, -0.11, 0.02, 0.2], "900 K": [-0.42, -0.24, -0.06, 0.16]}, "conductivity_mass_in_electron_masses": {"300 K": [0.78, 0.79, 0.84, 1.0], "600 K": [0.9, 0.91, 0.93, 1.1], "900 K": [1.1, 1.1, 1.1, 1.2]}, "seebeck_mass_in_electron_masses": {"300 K": [1.1, 1.2, 1.4, 2.4], "600 K": [1.7, 1.7, 1.9, 2.6], "900 K": [2.2, 2.2, 2.3, 2.6]}, "highest_power_factor_over_relaxation_time_1e10_W_per_m_K2_s": {"300 K": 14, "600 K": 46, "900 K": 73}, "doping_at_that_power_factor_per_cm3": {"300 K": 1e+21, "600 K": 1e+21, "900 K": 1e+21}, "seebeck_coefficient_at_that_power_factor_microvolt_per_K": {"300 K": 71, "600 K": 133, "900 K": 178}, "with_a_coefficient_of_at_least_100_microvolt_per_K": {"highest_power_factor_over_relaxation_time_1e10_W_per_m_K2_s": {"300 K": 10}, "doping_at_that_power_factor_per_cm3": {"300 K": 3e+20}, "seebeck_coefficient_at_that_power_factor_microvolt_per_K": {"300 K": 101}}, "gap_of_these_bands_eV": 0.76}, "structure": {"cell": {"a": 5.521, "c": 11.083}, "sites": [["Cu", "4d", 0, 0.5, 0.25], ["Zn", "2a", 0, 0, 0], ["Si", "2b", 0, 0, 0.5], ["Se", "8i", 0.2367, 0.2367, 0.3748]], "relaxed_in": "r²SCAN", "starting_structure": "a calculated one from the Materials Project"}, "ground_state": {"method": "r²SCAN", "program": "dft", "energy_above_hull_meV_per_atom": 6, "magnetic_order": "none"}, "notes_on_the_results": {"notes": ["The undoped crystal's own electrons and holes change the coefficient by 10 μV/K or more up to 10¹⁸ per cm³ at 900 K, and the second set's often at heavier doping and lower temperature too. Those values hang on the gap, and on giving electrons and holes the same relaxation time. r²SCAN usually makes a gap too narrow. HSE06 gives these bands a gap of 1.50 eV.", "The bands have a gap of 0.76 eV, against a gap of 0.80 eV without spin–orbit coupling.", "Within 0.3 eV of their top, the valence bands have maxima at Γ (one valley), at Γ (one valley, 0.06 eV lower) and at the zone-boundary point k = (0.5, 0.5, 0) (2 valleys, 0.26 eV lower). Here k is in the reciprocal axes of the conventional cell. Valleys with a barrier of under 15 meV between them count as one.", "The undoped values hang on the gap, and the coefficient above all on the assumption that electrons and holes have the same relaxation time. At 600 K they hold only for a perfect crystal, since a real one's defects can outnumber so few carriers. At 300 K the gap is too wide for the sums to give them.", "The highest power factor is sought among the dopings of 10¹⁷ to 10²¹ per cm³ that give the coefficient the carriers' own sign, and leave the Fermi level within 0.5 eV of the gap. At 300, 600 and 900 K it is still rising at one of those limits. At 300 K its coefficient is under 100 μV/K in size, so the carriers' own conduction of heat would leave a poor thermoelectric.", "The remaining notes are on the crystal's structure and ground state.", "Another structure of this formula, one from the Materials Project in space group I-4, lies 6 meV per atom below the crystal."]}, "run_times": {"this_property": ["r²SCAN+SOC single point with band energies, 4 runs (8 atoms, 147 k-points): from 14 s (bands at 12 k-points) to 30 s (bands at 91 k-points) on 16 vCPUs (AMD EPYC), summing to 77 s.", "BoltzTraP2, band interpolation and Boltzmann transport (8 atoms, 12 bands, 134 irreducible k-points): 11 s on 4 vCPUs (AMD EPYC).", "BoltzTraP2, band interpolation and search for valleys (8 atoms, 12 bands, 134 irreducible k-points): 9 s on 4 vCPUs (AMD EPYC).", "Together these used 22 vCPU-minutes."]}}